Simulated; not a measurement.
{"material": "amorphous Hf₆₂Si₃₈ oxide", "family": "amorphous high-κ oxides", "design": {"base": "Hf", "second": "Si", "second_percent": 38, "third": null, "third_percent": 0, "fourth": null, "fourth_percent": 0, "nitrogen": 0}, "nominal_atomic_percent": {"Hf": 20.67, "O": 66.67, "Si": 12.67}, "method": "One cell of this glass, which learned potentials quenched from the melt and DFT then relaxed. One cell's values scatter about the glass's. Springs kept the hot anions from pairing. So fast a quench leaves more disorder than a real glass has, and the composition may really crystallise or unmix. VASP then calculated the cells in r²SCAN+rVV10 at one k-point, without spin. A cell counts as relaxed if no force is over 0.15 eV/Å. A learned potential proposes how the ions follow a strain or a field, and directions in which it slides are pinned. That can leave one cell's modulus a fifth too high. The moduli are Voigt's averages, an upper bound. Neighbours are counted within 1.32 times the cation's usual distance to its three nearest anions, and their means are over the cations. The mean bond length averages each kind of bond's median. The formation energy is from the elements' crystals and molecules, whose runs had their own cutoff and k-meshes, with no correction. The electrons' responses are plain r²SCAN's. The spectrum is of independent electrons on a finer mesh, with the empty bands raised by HSE06's shift. Tauc's line is fitted where α is 30,000 to 200,000 per cm, and no gap is given where it ends well below the cells' lowest transitions. The index is at 633 nm, from ε∞ in a finite field, with that spectrum's dispersion.", "check_against_measurements": {"summary": "Against measurements on dense films and bulk glasses of oxides and oxynitrides, this method's mean error, and its root-mean-square error in a change, were: density 1% low and 5% (45 cases); Young's modulus 18% low and 21% (29 cases); index 1% high and 3% (34 cases); dielectric constant κ 3% low and 37% (76 cases); Tauc gap 13% low and 23% (31 cases, and 1 with no value). Over amorphous materials of all sorts, they were 1% high and 2% for 50 bond lengths, and 1% high and 13% for 53 coordination numbers. No formation energy or thermal conductivity was compared.", "properties": {"density": {"bar": "met", "least_change_taken_as_resolved": "12%"}, "Young's modulus": {"bar": "missed, with an error in a change of 21% (23% among films), against a bar of 11% and 64% for predicting no change", "least_change_taken_as_resolved": "26%"}, "refractive index": {"bar": "missed, with an error in a change of 4.1% among films, against a bar of 3.5% and 19% for predicting no change", "least_change_taken_as_resolved": "7%"}, "dielectric constant κ": {"bar": "missed, with an error in a change of 37% (45% among films), against a bar of 15% and 90% for predicting no change", "least_change_taken_as_resolved": "57%"}, "Tauc gap": {"bar": "missed, with an error in a change of 23%, against a bar of 9% and 39% for predicting no change", "least_change_taken_as_resolved": "26%"}, "mean bond length": {"bar": "missed, with an error in a change of 2.7% among films, against a bar of 2% and 22% for predicting no change", "least_change_taken_as_resolved": "4%"}, "mean coordination number": {"bar": "missed, with an error in a change of 13% (15% among films), against a bar of 10% and 69% for predicting no change", "least_change_taken_as_resolved": "17%"}}}, "atoms_in_the_cell": {"Hf": 21, "O": 66, "Si": 12}, "density_g_per_cm3": 7.046, "youngs_modulus_gpa": 90.544, "mean_coordination": 5.485, "mean_bond_length_angstrom": 1.979, "formation_energy_ev_per_atom": -3.427, "bulk_modulus_gpa": 33.955, "shear_modulus_gpa": 42.889, "failures": [], "structure_from_the_learned_potential": {"cubic_cell_side_angstrom": 10.806, "positions_angstrom": {"Hf": [[3.487, 1.391, 5.964], [6.098, 1.183, 3.979], [9.98, 7.906, 0.649], [8.345, 7.69, 6.696], [0.392, 5.994, 5.293], [3.507, 4.561, 4.113], [8.989, 3.652, 7.284], [5.55, 7.279, 4.026], [10.105, 0.486, 0.898], [10.715, 4.687, 2.31], [5.649, 6.356, 0.719], [7.061, 9.578, 1.895], [0.285, 8.613, 8.145], [7.893, 10.298, 9.388], [1.857, 3.749, 7.323], [2.283, 9.846, 0.259], [1.994, 7.473, 2.786], [9.571, 0.403, 5.625], [7.645, 5.021, 3.987], [5.558, 4.097, 6.556], [0.408, 0.996, 8.474]], "O": [[7.743, 1.397, 5.363], [0.298, 7.732, 9.852], [5.236, 8.992, 8.06], [8.968, 9.131, 5.333], [2.57, 8.099, 1.059], [6.597, 5.306, 10.193], [7.651, 4.374, 5.938], [4.022, 9.996, 10.163], [10.455, 2.067, 4.96], [5.703, 8.189, 2.129], [4.795, 2.91, 4.97], [3.585, 3.336, 2.594], [6.531, 0.892, 9.848], [0.257, 6.616, 1.712], [2.475, 5.615, 6.004], [0.731, 3.108, 8.945], [4.331, 5.015, 0.893], [1.892, 0.87, 4.321], [2.114, 3.199, 5.114], [9.719, 5.299, 4.172], [1.512, 5.444, 3.597], [6.869, 2.668, 7.535], [7.41, 6.932, 5.006], [9.514, 0.676, 9.768], [8.852, 4.516, 9.005], [2.928, 7.827, 7.419], [2.684, 0.242, 1.8], [8.941, 1.619, 2.013], [8.674, 9.802, 0.552], [3.302, 10.297, 6.628], [8.849, 8.408, 2.636], [7.675, 10.777, 7.43], [0.339, 9.617, 1.164], [2.561, 9.162, 3.676], [9.066, 8.833, 8.354], [7.622, 6.531, 8.08], [6.554, 5.935, 2.607], [5.373, 5.27, 4.796], [1.825, 1.662, 7.199], [10.789, 4.455, 6.601], [0.779, 2.921, 2.796], [5.489, 0.812, 6.168], [0.218, 7.83, 4.151], [10.317, 7.178, 6.741], [3.733, 6.538, 3.361], [6.144, 0.682, 1.697], [4.572, 2.336, 0.29], [2.35, 5.351, 8.466], [6.531, 9.1, 10.395], [1.279, 10.088, 9.211], [7.083, 2.875, 0.631], [4.656, 7.391, 10.147], [0.895, 1.428, 10.76], [8.591, 6.771, 10.632], [9.64, 1.808, 7.359], [4.771, 5.748, 7.372], [10.593, 3.879, 0.49], [6.914, 10.205, 3.732], [7.0, 2.969, 3.298], [4.223, 0.454, 3.994], [10.204, 10.468, 3.748], [0.013, 10.362, 7.002], [2.349, 3.627, 0.223], [3.854, 3.134, 7.243], [8.697, 4.321, 2.205], [4.837, 8.317, 5.561]], "Si": [[7.953, 5.782, 9.497], [5.054, 8.865, 9.694], [3.747, 3.536, 0.996], [6.031, 1.659, 0.345], [6.909, 1.223, 6.791], [4.107, 8.942, 6.863], [3.231, 6.202, 7.431], [2.838, 10.701, 3.346], [0.94, 3.077, 10.566], [9.774, 8.909, 3.895], [1.034, 2.273, 4.227], [7.965, 2.894, 1.961]]}}, "structure_relaxed_by_dft": {"cubic_cell_side_angstrom": 10.661, "positions_angstrom": {"Hf": [[3.464, 1.421, 5.98], [5.946, 1.083, 3.914], [9.819, 7.735, 0.408], [8.153, 8.012, 6.649], [0.381, 5.988, 5.239], [3.548, 4.565, 4.109], [8.964, 3.472, 7.131], [5.548, 7.374, 3.902], [10.125, 0.5, 1.154], [10.558, 4.612, 2.267], [5.775, 6.201, 0.587], [6.929, 9.444, 1.762], [0.483, 8.356, 8.02], [7.956, 10.32, 9.342], [1.847, 3.731, 7.301], [2.311, 9.832, 0.284], [1.993, 7.348, 2.668], [9.719, 0.402, 5.433], [7.531, 5.039, 4.016], [5.575, 4.041, 6.567], [0.429, 0.872, 8.404]], "O": [[7.736, 1.056, 5.198], [0.332, 7.25, 9.594], [5.118, 8.925, 7.958], [8.949, 9.142, 5.075], [2.639, 8.061, 1.008], [6.379, 5.083, 9.681], [7.611, 4.334, 5.951], [4.1, 9.973, 10.143], [10.217, 2.299, 4.931], [5.617, 8.02, 1.89], [4.797, 2.887, 5.012], [3.594, 3.345, 2.584], [6.488, 0.989, 9.717], [0.233, 6.483, 1.569], [2.471, 5.546, 5.972], [0.636, 3.045, 8.845], [4.331, 4.983, 0.818], [1.56, 0.769, 4.471], [2.158, 3.139, 5.072], [9.613, 5.255, 4.123], [1.509, 5.352, 3.543], [6.914, 2.405, 7.335], [7.354, 7.006, 4.987], [9.506, 0.84, 9.813], [8.775, 4.512, 8.743], [2.795, 7.742, 7.378], [2.304, 0.309, 1.939], [8.67, 1.551, 2.015], [8.618, 9.778, 0.606], [3.17, 10.187, 6.575], [8.636, 8.197, 2.498], [7.481, 10.212, 7.283], [0.34, 9.341, 0.952], [2.522, 8.997, 3.695], [9.187, 8.827, 8.534], [7.575, 6.677, 7.92], [6.472, 5.89, 2.587], [5.403, 5.248, 4.802], [1.776, 1.669, 7.153], [0.034, 4.429, 6.528], [0.78, 2.795, 2.728], [5.433, 0.663, 6.022], [0.229, 7.742, 3.95], [10.113, 7.234, 6.563], [3.733, 6.495, 3.339], [5.964, 0.697, 1.692], [4.354, 2.298, 0.225], [2.366, 5.285, 8.459], [6.554, 9.069, 10.231], [1.369, 9.845, 9.092], [6.809, 2.966, 0.733], [4.7, 7.312, 9.991], [1.079, 1.332, 10.618], [8.172, 6.609, 10.552], [9.469, 1.522, 7.257], [4.764, 5.726, 7.314], [10.276, 3.579, 0.547], [6.456, 9.789, 3.676], [6.867, 2.911, 3.383], [3.954, 0.634, 3.98], [10.085, 10.339, 3.297], [0.144, 10.109, 6.839], [2.173, 3.742, 0.341], [3.852, 3.084, 7.267], [8.541, 4.282, 2.238], [4.689, 8.196, 5.499]], "Si": [[7.774, 5.703, 9.211], [5.059, 8.806, 9.588], [3.648, 3.56, 0.98], [5.856, 1.698, 0.338], [6.899, 0.938, 6.624], [3.993, 8.846, 6.783], [3.227, 6.131, 7.403], [2.594, 10.566, 3.453], [0.879, 2.979, 10.459], [9.645, 8.776, 3.629], [0.996, 2.323, 4.227], [7.774, 2.875, 2.008]]}}, "run_times": ["melt and quench on the learned potential PET-MAD-S 1.6 (with VASP's single points, to correct its pressure), 6 runs (99 to 102 atoms): 5,081 to 6,735 s each on 4 vCPUs (AMD EPYC).", "r²SCAN+rVV10 relaxation in VASP, 6 runs (99 to 102 atoms): 626 to 2,358 s each on 16 vCPUs (AMD EPYC, Intel Xeon).", "r²SCAN response to a field in VASP, 4 runs (102 atoms): 1,164 to 1,713 s each on 16 vCPUs (AMD EPYC).", "r²SCAN+rVV10 force constants in VASP, 4 runs (102 atoms): 696 to 1,017 s each on 16 vCPUs (AMD EPYC).", "r²SCAN+rVV10 elastic constants in VASP, 6 runs (99 to 102 atoms): 999 to 1,406 s each on 16 vCPUs (AMD EPYC).", "HSE06 levels in VASP, 4 runs (102 atoms): 182 to 434 s each on 16 vCPUs (AMD EPYC).", "r²SCAN optical spectrum in VASP, 4 runs (102 atoms): 438 to 1,038 s each on 16 vCPUs (AMD EPYC, Intel Xeon)."]}